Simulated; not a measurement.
{"material": "amorphous Hf₅₅Sr₂₅La₂₀ oxide", "family": "amorphous high-κ oxides", "design": {"base": "Hf", "second": "Sr", "second_percent": 25, "third": "La", "third_percent": 20, "fourth": null, "fourth_percent": 0, "nitrogen": 0}, "nominal_atomic_percent": {"Hf": 20.75, "La": 7.55, "O": 62.26, "Sr": 9.43}, "method": "One cell of this glass, which learned potentials quenched from the melt and DFT then relaxed. One cell's values scatter about the glass's. Springs kept the hot anions from pairing. So fast a quench leaves more disorder than a real glass has, and the composition may really crystallise or unmix. VASP then calculated the cells in r²SCAN+rVV10 at one k-point, without spin. A cell counts as relaxed if no force is over 0.15 eV/Å. A learned potential proposes how the ions follow a strain or a field, and directions in which it slides are pinned. That can leave one cell's modulus a fifth too high. The moduli are Voigt's averages, an upper bound. Neighbours are counted within 1.32 times the cation's usual distance to its three nearest anions, and their means are over the cations. The mean bond length averages each kind of bond's median. The formation energy is from the elements' crystals and molecules, whose runs had their own cutoff and k-meshes, with no correction. The electrons' responses are plain r²SCAN's. The spectrum is of independent electrons on a finer mesh, with the empty bands raised by HSE06's shift. Tauc's line is fitted where α is 30,000 to 200,000 per cm, and no gap is given where it ends well below the cells' lowest transitions. The index is at 633 nm, from ε∞ in a finite field, with that spectrum's dispersion.", "check_against_measurements": {"summary": "Against measurements on dense films and bulk glasses of oxides and oxynitrides, this method's mean error, and its root-mean-square error in a change, were: density 1% low and 5% (45 cases); Young's modulus 18% low and 21% (29 cases); index 1% high and 3% (34 cases); dielectric constant κ 3% low and 37% (76 cases); Tauc gap 13% low and 23% (31 cases, and 1 with no value). Over amorphous materials of all sorts, they were 1% high and 2% for 50 bond lengths, and 1% high and 13% for 53 coordination numbers. No formation energy or thermal conductivity was compared.", "properties": {"density": {"bar": "met", "least_change_taken_as_resolved": "12%"}, "Young's modulus": {"bar": "missed, with an error in a change of 21% (23% among films), against a bar of 11% and 64% for predicting no change", "least_change_taken_as_resolved": "26%"}, "refractive index": {"bar": "missed, with an error in a change of 4.1% among films, against a bar of 3.5% and 19% for predicting no change", "least_change_taken_as_resolved": "7%"}, "dielectric constant κ": {"bar": "missed, with an error in a change of 37% (45% among films), against a bar of 15% and 90% for predicting no change", "least_change_taken_as_resolved": "57%"}, "Tauc gap": {"bar": "missed, with an error in a change of 23%, against a bar of 9% and 39% for predicting no change", "least_change_taken_as_resolved": "26%"}, "mean bond length": {"bar": "missed, with an error in a change of 2.7% among films, against a bar of 2% and 22% for predicting no change", "least_change_taken_as_resolved": "4%"}, "mean coordination number": {"bar": "missed, with an error in a change of 13% (15% among films), against a bar of 10% and 69% for predicting no change", "least_change_taken_as_resolved": "17%"}}}, "atoms_in_the_cell": {"Hf": 20, "La": 8, "O": 61, "Sr": 9}, "density_g_per_cm3": 7.491, "youngs_modulus_gpa": 94.972, "mean_coordination": 6.297, "mean_bond_length_angstrom": 2.304, "formation_energy_ev_per_atom": -3.658, "bulk_modulus_gpa": 88.437, "shear_modulus_gpa": 35.946, "failures": [], "structure_from_the_learned_potential": {"cubic_cell_side_angstrom": 11.284, "positions_angstrom": {"Hf": [[8.432, 5.447, 8.667], [1.352, 0.2, 9.929], [4.006, 8.065, 2.451], [3.651, 2.418, 10.995], [10.988, 4.265, 6.087], [3.772, 10.507, 0.717], [1.134, 1.767, 4.9], [5.577, 0.429, 9.094], [9.61, 5.663, 0.436], [3.498, 2.414, 7.696], [5.772, 4.999, 1.641], [1.865, 6.232, 7.535], [4.989, 5.301, 8.312], [8.157, 5.78, 5.618], [8.098, 10.391, 5.249], [10.19, 8.091, 5.799], [4.727, 2.281, 3.061], [3.829, 8.741, 9.142], [1.565, 9.662, 6.596], [9.73, 11.156, 11.216]], "La": [[6.854, 0.028, 1.746], [0.377, 3.683, 9.822], [8.869, 3.019, 2.843], [7.732, 8.899, 8.303], [3.435, 4.586, 5.022], [4.582, 10.865, 5.114], [2.597, 6.143, 11.178], [0.173, 9.872, 2.781]], "O": [[7.805, 4.363, 4.338], [9.118, 10.065, 1.476], [10.152, 6.11, 5.113], [4.891, 5.592, 11.237], [4.411, 0.415, 2.425], [4.79, 3.769, 6.955], [3.198, 10.547, 9.887], [9.917, 6.973, 1.86], [2.043, 0.03, 5.532], [1.368, 5.527, 5.628], [8.464, 0.968, 5.531], [2.194, 7.534, 9.139], [8.699, 1.416, 0.736], [2.206, 3.746, 0.157], [6.626, 5.759, 6.905], [5.01, 1.797, 4.951], [9.095, 10.129, 9.684], [4.967, 4.36, 3.359], [0.674, 8.85, 4.922], [2.701, 6.541, 2.291], [9.345, 4.236, 9.948], [10.912, 1.33, 10.102], [3.735, 6.225, 6.741], [9.591, 9.364, 4.212], [4.411, 0.683, 7.455], [10.503, 4.134, 1.415], [0.125, 6.019, 10.768], [6.754, 10.301, 3.81], [2.992, 4.893, 8.845], [0.194, 0.765, 3.363], [7.719, 4.739, 1.189], [5.792, 6.929, 2.228], [3.402, 9.188, 7.122], [5.4, 9.447, 1.406], [9.046, 4.339, 6.935], [0.763, 10.569, 8.219], [4.151, 8.607, 4.28], [2.289, 2.936, 6.23], [5.258, 7.314, 8.743], [6.769, 2.088, 2.768], [2.193, 1.997, 9.235], [0.507, 7.881, 7.207], [5.189, 0.673, 11.103], [7.317, 1.167, 8.712], [11.107, 2.256, 6.437], [0.341, 4.939, 7.923], [6.56, 9.995, 6.566], [5.771, 9.741, 9.434], [0.32, 10.291, 11.263], [6.694, 4.708, 9.225], [0.003, 3.539, 4.166], [9.102, 7.046, 7.49], [4.814, 2.541, 9.362], [3.767, 8.321, 11.174], [4.933, 3.119, 1.049], [2.438, 0.927, 0.426], [2.585, 9.547, 2.021], [9.396, 9.697, 6.829], [2.624, 2.577, 3.577], [7.861, 7.696, 5.139], [8.535, 6.88, 10.191]], "Sr": [[0.4, 5.855, 3.163], [10.984, 8.221, 9.567], [9.729, 0.741, 7.755], [5.432, 7.783, 6.051], [7.999, 8.167, 2.751], [6.188, 7.659, 11.077], [0.965, 2.457, 1.807], [7.265, 2.868, 10.636], [6.918, 2.692, 6.194]]}}, "structure_relaxed_by_dft": {"cubic_cell_side_angstrom": 11.263, "positions_angstrom": {"Hf": [[8.438, 5.419, 8.651], [1.345, 0.199, 9.913], [3.995, 8.052, 2.446], [3.639, 2.409, 10.965], [10.971, 4.256, 6.085], [3.763, 10.498, 0.726], [1.126, 1.769, 4.885], [5.563, 0.442, 9.058], [9.594, 5.649, 0.44], [3.482, 2.444, 7.686], [5.753, 4.986, 1.598], [1.866, 6.216, 7.517], [4.992, 5.287, 8.343], [8.134, 5.779, 5.623], [8.089, 10.367, 5.242], [10.185, 8.069, 5.792], [4.703, 2.291, 3.053], [3.829, 8.729, 9.134], [1.573, 9.647, 6.574], [9.708, 11.121, 11.2]], "La": [[6.844, 0.036, 1.754], [0.383, 3.677, 9.81], [8.877, 2.981, 2.863], [7.711, 8.866, 8.283], [3.462, 4.582, 5.024], [4.578, 10.855, 5.112], [2.589, 6.131, 11.158], [0.174, 9.839, 2.771]], "O": [[7.789, 4.37, 4.33], [9.028, 10.016, 1.443], [10.131, 6.096, 5.104], [4.906, 5.56, 11.125], [4.385, 0.423, 2.421], [4.789, 3.779, 6.95], [3.195, 10.532, 9.87], [9.907, 6.961, 1.871], [2.038, 0.03, 5.505], [1.368, 5.514, 5.612], [8.467, 0.977, 5.484], [2.2, 7.508, 9.13], [8.704, 1.411, 0.763], [2.203, 3.745, 0.167], [6.614, 5.763, 6.923], [4.992, 1.828, 4.945], [9.068, 10.122, 9.65], [4.944, 4.37, 3.325], [0.681, 8.823, 4.9], [2.7, 6.518, 2.281], [9.341, 4.216, 9.948], [10.889, 1.324, 10.092], [3.74, 6.219, 6.753], [9.565, 9.329, 4.196], [4.389, 0.704, 7.434], [10.483, 4.119, 1.414], [0.136, 6.014, 10.756], [6.735, 10.284, 3.81], [2.965, 4.837, 8.813], [0.17, 0.762, 3.351], [7.701, 4.76, 1.158], [5.762, 6.915, 2.183], [3.405, 9.184, 7.12], [5.384, 9.434, 1.419], [9.028, 4.316, 6.918], [0.769, 10.544, 8.202], [4.147, 8.587, 4.28], [2.271, 2.94, 6.212], [5.271, 7.308, 8.734], [6.743, 2.098, 2.755], [2.194, 1.984, 9.232], [0.525, 7.867, 7.188], [5.184, 0.682, 11.077], [7.305, 1.191, 8.664], [11.096, 2.248, 6.448], [0.312, 4.955, 7.917], [6.545, 10.008, 6.564], [5.762, 9.736, 9.424], [0.312, 10.263, 11.258], [6.713, 4.652, 9.189], [11.236, 3.514, 4.158], [9.101, 7.02, 7.458], [4.811, 2.546, 9.34], [3.772, 8.304, 11.161], [4.921, 3.118, 1.038], [2.424, 0.922, 0.429], [2.568, 9.528, 2.019], [9.384, 9.68, 6.813], [2.603, 2.58, 3.563], [7.826, 7.701, 5.158], [8.533, 6.863, 10.165]], "Sr": [[0.413, 5.833, 3.164], [10.968, 8.192, 9.538], [9.711, 0.74, 7.746], [5.409, 7.773, 6.061], [7.968, 8.128, 2.751], [6.194, 7.664, 11.061], [0.953, 2.438, 1.794], [7.256, 2.851, 10.641], [6.909, 2.678, 6.217]]}}, "run_times": ["melt and quench on the learned potential PET-MAD-S 1.6 (with VASP's single points, to correct its pressure), 6 runs (96 to 103 atoms): 7,459 to 9,236 s each on 4 vCPUs (AMD EPYC, Intel Xeon).", "r²SCAN+rVV10 relaxation in VASP, 6 runs (96 to 103 atoms): 685 to 2,712 s each on 16 vCPUs (AMD EPYC).", "r²SCAN response to a field in VASP, 4 runs (96 to 103 atoms): 2,428 to 4,206 s each on 16 vCPUs (AMD EPYC).", "r²SCAN+rVV10 force constants in VASP, 4 runs (96 to 103 atoms): 793 to 4,722 s each on 16 vCPUs (AMD EPYC, Intel Xeon).", "r²SCAN+rVV10 elastic constants in VASP, 6 runs (96 to 103 atoms): 1,624 to 4,011 s each on 16 vCPUs (AMD EPYC).", "HSE06 levels in VASP, 4 runs (96 to 103 atoms): 426 to 1,035 s each on 16 vCPUs (AMD EPYC).", "r²SCAN optical spectrum in VASP, 4 runs (96 to 103 atoms): 1,130 to 2,276 s each on 16 vCPUs (AMD EPYC).", "r²SCAN response to a field in VASP (again, by damped steps, as the Born charges had missed their sum rule) (103 atoms): 1,940 s on 16 vCPUs (Intel Xeon)."]}